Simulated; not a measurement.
{"material": "amorphous Ge₁O₁.₄₅N₀.₃₆ on GaN", "family": "amorphous insulators on GaN and silicon carbide", "design": {"channel": "GaN", "host": "Ge", "guest": null, "share": 0.5, "nitrogen": 0.2}, "what": "one cell of amorphous Ge₁O₁.₄₅N₀.₃₆", "formula": "Ge42N16O60", "method": "Quenched from the melt with the learned potential PET-MAD, which also gave the vibrations, and relaxed with its cell in r²SCAN (our DFT code). The gap with vibrations is from one snapshot, so its difference from the gap at rest is noisy. A gap is at Γ. It passes over one filled level for every 20 anions, and up to as many empty ones that are spread over fewer than ten atoms. The optical permittivity is from r²SCAN in VASP.", "check_against_measurements": {"summary": "Barriers for holes were compared with 18 photoemission values from three groups, mostly of simple oxides on GaN. A change of insulator within one group's values was 0.63 eV off, against 1.03 eV for predicting no change, but among the metal oxides alone it was hardly better than predicting no change. Barriers for electrons failed the same check (1.6 eV off, no better than no change), and oxynitrides, the interface's own dipole and the other properties are unchecked.", "properties": {"barrier for holes": {"bar": "missed, with an error in a change of 0.63 eV, where 0.5 was allowed and predicting no change gives 1.03", "least_change_taken_as_resolved": "0.65 eV"}}, "failed": {"barrier for electrons": "an error in a change of 1.63 eV, against a bar of 0.50 and 1.60 for predicting no change"}}, "known_limit": "Against 12 measured cases on GaN and SiC, ten of this method's conduction edges were within about 0.8 eV, as often high as low. MgO's was about 3 eV too low, and that of an oxide of Al and Ti 1.5 eV too high. So a change in the barrier for electrons between insulators was no better than predicting none.", "caveats": ["By our own rule, a cell is partly crystallised if its cations' strongest Bragg peak is over half a perfect crystal's. Glassy ones have 0.15 to 0.4 of it, and some lie between.", "The hybrid's gaps of these glasses can miss those of real films by about 2 eV either way. Silica's is 9.9 eV against a measured 8.9 (Afanas'ev and Stesmans, 2000), and MgO's barriers on GaN are 2.3 eV for holes and 0.1 for electrons, against a measured 1.2 and 2.8 (Supardan and colleagues, 2019)."], "quench_ps": 14.7, "partly_crystallised": false, "density_g_cm3": 3.897, "optical_permittivity_zz": 3.042, "gap_ev": {"r2scan": 2.376, "hse06": 3.343, "dielectric_dependent_pbe0": 4.799, "dielectric_dependent_pbe0_with_vibrations": 4.738}, "cations": {"Ge": {"anions_around": 4.0, "median_bond_angstrom": 1.77}}, "largest_force_left_ev_angstrom": 0.031, "structure_from_learned_potential": {"lattice_angstrom": [[12.207, 0.0, 0.0], [0.0, 12.207, 0.0], [0.0, 0.0, 12.207]], "sites_fractional": [["O", 0.3761, 0.3725, 0.1479], ["Ge", 0.1404, 0.1947, 0.725], ["O", 0.6699, 0.2785, 0.4524], ["O", 0.3391, 0.9363, 0.6943], ["Ge", 0.7959, 0.0272, 0.2854], ["O", 0.55, 0.3787, 0.8357], ["Ge", 0.0807, 0.4004, 0.0943], ["O", 0.1086, 0.8467, 0.7895], ["O", 0.1796, 0.4965, 0.1468], ["Ge", 0.8491, 0.687, 0.7917], ["O", 0.4738, 0.3755, 0.3444], ["O", 0.2691, 0.9849, 0.2263], ["N", 0.1296, 0.9156, 0.5639], ["O", 0.9555, 0.7407, 0.6639], ["O", 0.4499, 0.7321, 0.7042], ["O", 0.8401, 0.1992, 0.8169], ["N", 0.7142, 0.8101, 0.2014], ["O", 0.6429, 0.4945, 0.3729], ["Ge", 0.3589, 0.322, 0.2793], ["Ge", 0.0944, 0.71, 0.8371], ["O", 0.8442, 0.2012, 0.0494], ["O", 0.3177, 0.773, 0.8838], ["O", 0.4944, 0.1215, 0.8469], ["O", 0.2733, 0.1384, 0.0644], ["O", 0.1282, 0.6221, 0.7267], ["Ge", 0.2684, 0.0787, 0.3352], ["Ge", 0.1546, 0.3876, 0.5769], ["O", 0.3993, 0.2861, 0.7158], ["Ge", 0.567, 0.0087, 0.9111], ["Ge", 0.0372, 0.1584, 0.2359], ["O", 0.3604, 0.1807, 0.2911], ["Ge", 0.588, 0.7989, 0.2958], ["N", 0.3333, 0.0127, 0.4556], ["Ge", 0.7314, 0.2555, 0.5818], ["Ge", 0.5292, 0.346, 0.6985], ["O", 0.2871, 0.5982, 0.3195], ["N", 0.7385, 0.9183, 0.1796], ["Ge", 0.3985, 0.8396, 0.7847], ["O", 0.1979, 0.9149, 0.0141], ["Ge", 0.3443, 0.236, 0.5935], ["N", 0.8943, 0.1469, 0.2715], ["N", 0.2384, 0.1392, 0.627], ["O", 0.5853, 0.0531, 0.4955], ["Ge", 0.7526, 0.8982, 0.7614], ["O", 0.7929, 0.3929, 0.9362], ["Ge", 0.2554, 0.2296, 0.9596], ["O", 0.9375, 0.7254, 0.1249], ["Ge", 0.823, 0.4586, 0.0596], ["N", 0.9575, 0.6821, 0.8883], ["Ge", 0.6067, 0.0124, 0.1694], ["Ge", 0.1836, 0.7978, 0.4797], ["O", 0.7922, 0.9679, 0.417], ["O", 0.4856, 0.6172, 0.5058], ["O", 0.2858, 0.7285, 0.552], ["N", 0.9726, 0.4929, 0.0559], ["Ge", 0.428, 0.7342, 0.5641], ["Ge", 0.0013, 0.6427, 0.0242], ["O", 0.5338, 0.4186, 0.5751], ["O", 0.1415, 0.5241, 0.5416], ["O", 0.4853, 0.8455, 0.4964], ["O", 0.8552, 0.4089, 0.3983], ["O", 0.7009, 0.0048, 0.8479], ["Ge", 0.7912, 0.2237, 0.1834], ["Ge", 0.5345, 0.3251, 0.4611], ["O", 0.9378, 0.5449, 0.5478], ["N", 0.6868, 0.126, 0.2344], ["O", 0.4524, 0.2135, 0.5046], ["Ge", 0.515, 0.251, 0.9016], ["O", 0.1784, 0.1654, 0.8598], ["O", 0.8435, 0.5484, 0.7506], ["Ge", 0.2022, 0.021, 0.1059], ["Ge", 0.6204, 0.608, 0.4607], ["Ge", 0.2574, 0.9955, 0.5915], ["N", 0.7325, 0.7635, 0.8072], ["N", 0.5281, 0.0085, 0.051], ["O", 0.2331, 0.3725, 0.3283], ["O", 0.6284, 0.2444, 0.6812], ["O", 0.136, 0.3383, 0.7106], ["O", 0.8143, 0.3664, 0.6205], ["Ge", 0.4826, 0.9738, 0.4323], ["Ge", 0.1884, 0.5025, 0.2927], ["O", 0.8186, 0.5997, 0.2778], ["Ge", 0.9846, 0.452, 0.4367], ["Ge", 0.2471, 0.7802, 0.0091], ["O", 0.6375, 0.2292, 0.9759], ["N", 0.8981, 0.9551, 0.732], ["O", 0.0505, 0.5179, 0.328], ["O", 0.134, 0.1344, 0.3426], ["O", 0.6601, 0.7302, 0.4004], ["N", 0.1447, 0.6769, 0.9773], ["N", 0.7749, 0.3778, 0.182], ["O", 0.0471, 0.2965, 0.1849], ["O", 0.0699, 0.7123, 0.4825], ["O", 0.7062, 0.5884, 0.5741], ["O", 0.3137, 0.7423, 0.1291], ["Ge", 0.0553, 0.6318, 0.6017], ["Ge", 0.8827, 0.1034, 0.7162], ["Ge", 0.3267, 0.7282, 0.2701], ["Ge", 0.7664, 0.4683, 0.3021], ["N", 0.8003, 0.1265, 0.5915], ["O", 0.4683, 0.7162, 0.285], ["O", 0.1849, 0.354, 0.9983], ["O", 0.762, 0.5906, 0.0635], ["N", 0.5388, 0.9409, 0.2943], ["O", 0.2842, 0.3515, 0.534], ["O", 0.2363, 0.8134, 0.3456], ["Ge", 0.7181, 0.0117, 0.5336], ["Ge", 0.8027, 0.69, 0.1655], ["O", 0.6963, 0.9081, 0.6272], ["O", 0.0679, 0.0651, 0.1307], ["Ge", 0.7752, 0.2495, 0.9333], ["Ge", 0.0195, 0.8792, 0.6794], ["Ge", 0.811, 0.5076, 0.6204], ["Ge", 0.3251, 0.4586, 0.0421], ["O", 0.0196, 0.1346, 0.687], ["O", 0.512, 0.894, 0.8452], ["O", 0.3824, 0.296, 0.9461], ["O", 0.0467, 0.3368, 0.4933]]}, "structure_after_r2scan": {"lattice_angstrom": [[12.078, 0.098, 0.512], [0.098, 12.237, 0.044], [0.512, 0.044, 12.231]], "sites_fractional": [["O", 0.3967, 0.3865, 0.1442], ["Ge", 0.1286, 0.2037, 0.7271], ["O", 0.6789, 0.2734, 0.446], ["O", 0.338, 0.9474, 0.6856], ["Ge", 0.7965, 0.0189, 0.2808], ["O", 0.5484, 0.3741, 0.8298], ["Ge", 0.0827, 0.3995, 0.1111], ["O", 0.1031, 0.8451, 0.7869], ["O", 0.1797, 0.5006, 0.1456], ["Ge", 0.8462, 0.6814, 0.8019], ["O", 0.4872, 0.3722, 0.3356], ["O", 0.2827, 0.9947, 0.2199], ["N", 0.1293, 0.9205, 0.5639], ["O", 0.9536, 0.7395, 0.6693], ["O", 0.4381, 0.7421, 0.7049], ["O", 0.8269, 0.2038, 0.8107], ["N", 0.7181, 0.8047, 0.2036], ["O", 0.6431, 0.4841, 0.3897], ["Ge", 0.3704, 0.3308, 0.2744], ["Ge", 0.0941, 0.7073, 0.8311], ["O", 0.8484, 0.2012, 0.0449], ["O", 0.3073, 0.8091, 0.8893], ["O", 0.5017, 0.1246, 0.853], ["O", 0.2962, 0.0897, 0.0051], ["O", 0.1292, 0.6223, 0.7169], ["Ge", 0.2736, 0.0852, 0.3312], ["Ge", 0.1512, 0.3907, 0.571], ["O", 0.3862, 0.2868, 0.7163], ["Ge", 0.5666, 0.0073, 0.9137], ["Ge", 0.0416, 0.1678, 0.2477], ["O", 0.3599, 0.1894, 0.2752], ["Ge", 0.5895, 0.7978, 0.3003], ["N", 0.3345, 0.0225, 0.4513], ["Ge", 0.7308, 0.2527, 0.5764], ["Ge", 0.5204, 0.3393, 0.6969], ["O", 0.2879, 0.6057, 0.3152], ["N", 0.75, 0.9138, 0.1743], ["Ge", 0.3954, 0.858, 0.7812], ["O", 0.1615, 0.8963, 0.0591], ["Ge", 0.3438, 0.2396, 0.591], ["N", 0.8957, 0.1393, 0.2666], ["N", 0.2334, 0.1461, 0.6274], ["O", 0.5819, 0.0462, 0.506], ["Ge", 0.7507, 0.8923, 0.7615], ["O", 0.7959, 0.3951, 0.9418], ["Ge", 0.2537, 0.2155, 0.9569], ["O", 0.9447, 0.7151, 0.1283], ["Ge", 0.8262, 0.454, 0.0649], ["N", 0.9564, 0.6696, 0.8899], ["Ge", 0.6164, 0.0053, 0.1651], ["Ge", 0.185, 0.8037, 0.4763], ["O", 0.791, 0.9626, 0.4143], ["O", 0.4775, 0.6153, 0.5151], ["O", 0.2787, 0.732, 0.5519], ["N", 0.9773, 0.4834, 0.0564], ["Ge", 0.4197, 0.7377, 0.5663], ["Ge", 0.0035, 0.6312, 0.0217], ["O", 0.5332, 0.4164, 0.575], ["O", 0.1404, 0.5264, 0.5326], ["O", 0.4798, 0.8428, 0.4867], ["O", 0.8588, 0.405, 0.4016], ["O", 0.7032, 0.0054, 0.8446], ["Ge", 0.795, 0.218, 0.1847], ["Ge", 0.5433, 0.3309, 0.455], ["O", 0.9336, 0.5462, 0.5502], ["N", 0.6895, 0.1185, 0.231], ["O", 0.4566, 0.218, 0.4968], ["Ge", 0.5209, 0.2512, 0.9073], ["O", 0.1601, 0.1859, 0.8624], ["O", 0.8343, 0.5456, 0.7556], ["Ge", 0.2122, 0.0178, 0.1041], ["Ge", 0.6173, 0.6031, 0.4712], ["Ge", 0.2526, 0.0036, 0.5885], ["N", 0.7293, 0.7628, 0.8201], ["N", 0.534, 0.998, 0.0556], ["O", 0.2402, 0.3823, 0.327], ["O", 0.6157, 0.2328, 0.6705], ["O", 0.1178, 0.3457, 0.7062], ["O", 0.8003, 0.3668, 0.6233], ["Ge", 0.4848, 0.9775, 0.4329], ["Ge", 0.1923, 0.5105, 0.2888], ["O", 0.8174, 0.5912, 0.2816], ["Ge", 0.984, 0.4539, 0.4369], ["Ge", 0.2349, 0.7778, 0.0139], ["O", 0.6344, 0.2383, 0.9863], ["N", 0.8933, 0.9536, 0.7279], ["O", 0.0511, 0.5276, 0.3301], ["O", 0.1324, 0.1308, 0.3498], ["O", 0.656, 0.7207, 0.3997], ["N", 0.1456, 0.6734, 0.9671], ["N", 0.7763, 0.3714, 0.1883], ["O", 0.0382, 0.3117, 0.2177], ["O", 0.0702, 0.7199, 0.4812], ["O", 0.7001, 0.591, 0.5814], ["O", 0.3143, 0.7344, 0.1198], ["Ge", 0.0536, 0.6335, 0.5979], ["Ge", 0.8743, 0.1013, 0.715], ["Ge", 0.3324, 0.732, 0.2598], ["Ge", 0.77, 0.4591, 0.3087], ["N", 0.8008, 0.1224, 0.5892], ["O", 0.4747, 0.7182, 0.2691], ["O", 0.1918, 0.3327, 0.0266], ["O", 0.7664, 0.5873, 0.0713], ["N", 0.5437, 0.9408, 0.296], ["O", 0.2868, 0.3555, 0.5314], ["O", 0.2455, 0.8228, 0.3419], ["Ge", 0.7176, 0.0076, 0.5366], ["Ge", 0.8059, 0.6842, 0.1712], ["O", 0.6983, 0.9014, 0.6298], ["O", 0.102, 0.112, 0.1241], ["Ge", 0.7762, 0.2532, 0.9375], ["Ge", 0.0182, 0.8783, 0.6794], ["Ge", 0.8026, 0.508, 0.6276], ["Ge", 0.3366, 0.4447, 0.0286], ["O", 0.0165, 0.1305, 0.6942], ["O", 0.5117, 0.9061, 0.8329], ["O", 0.3803, 0.2899, 0.9527], ["O", 0.0478, 0.3394, 0.4914]]}, "run_times": ["r²SCAN and HSE06 on the channel's crystal in our DFT code (4 atoms): 11 s on 16 vCPUs (Intel Xeon).", "melt, quench and vibrations of the glass with PET-MAD, 6 runs (118 atoms): 2,355 to 3,164 s each on 4 vCPUs (AMD EPYC, Intel Xeon).", "r²SCAN relaxation of the glass in our DFT code, 6 runs (118 atoms): 177 to 550 s each on 16 vCPUs (AMD EPYC, Intel Xeon).", "levels of the glass in our DFT code, once with HSE06 and twice with dielectric-dependent PBE0, 6 runs (118 atoms): 454 to 1,623 s each on 16 vCPUs (AMD EPYC, Intel Xeon).", "melt and quench of the insulator on the channel with PET-MAD, 10 runs (300 atoms): 573 to 1,973 s each on 16 vCPUs (AMD EPYC, Intel Xeon).", "r²SCAN relaxation of the stack in our DFT code, 10 runs (390 atoms): 451 to 2,076 s each on 16 vCPUs (AMD EPYC, Intel Xeon)."]}